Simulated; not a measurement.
{"formula": "SrBi2InO6", "space_group": "R3", "property": "magnetic ground state among collinear orders", "method": {"name": "r²SCAN", "program": "dft", "known_error": "On oxides and halides that come out as metals without a U in our tests, it told rightly whether a magnet has a net moment or is an antiferromagnet in 25 of 44, and gave moments to 32 of 38 that have no magnetic order. Its competing phases and elements may have used any of our builds. Put on one zero, their energies agreed within 0.13 meV per atom in nine of ten, but about one magnetic run in fifty ended in another state."}, "notes": ["The moments are spins alone, and a site's is that within a sphere whose radius is about 0.4 of its atom's shortest bond.", "A label such as Bi1 counts that element's sites, in the structure's order.", "The values with spin–orbit coupling rest on a further run, with no atom moved and the spins started along c. All the others leave it out.", "Without a U, r²SCAN can turn an insulating oxide or halide with moments into a metal.", "r²SCAN can give a metal moments that are too large, or that the real one lacks, and can choose the wrong order."], "caution": "Some of these results are doubtful; see the notes after them.", "structure": {"cell": {"a": 5.886, "c": 15.509}, "sites": [["Sr", "3a", 0, 0, 0], ["Bi", "3a", 0, 0, 0.2192], ["Bi", "3a", 0, 0, 0.7275], ["In", "3a", 0, 0, 0.5161], ["O", "9b", 0.0238, 0.3128, 0.1243], ["O", "9b", 0.0791, 0.7069, 0.2838]], "relaxed_in": "r²SCAN", "starting_structure": "a calculated one from the Alexandria database"}, "values": {"magnetic_order": "ferromagnetic", "kind_of_order_is_decided_in_this_method": false, "net_moment_μB_per_formula_unit": 0.87, "magnetisation_T": 0.065, "site_moments_μB": {"Bi1": 0.1, "O1": 0.1, "O2": 0.13}, "spin_polarisation_at_fermi_level_percent": -17, "with_spin_orbit": {"net_spin_moment_μB_per_formula_unit": 0.81}, "without_it_on_the_same_k_points": {"net_spin_moment_μB_per_formula_unit": 0.83}, "list_of_orders": [{"order": "parallel spins", "energy_meV_per_magnetic_atom": 0}, {"order": "no moments", "energy_meV_per_magnetic_atom": 5.3}]}, "ground_state": {"method": "r²SCAN", "program": "dft", "energy_above_hull_meV_per_atom": 106}, "notes_on_the_results": {"notes": ["By their coarse meshes of k-points, the list's energies can be several meV off.", "The polarisation is averaged over about 0.1 eV, and is negative since it favours the minority spin.", "The magnetic order is undecided, since no order with opposed spins was tried. The values are for parallel spins.", "This is the lowest state found from two collinear starts. The list's distances and energies, per magnetic atom, are from rougher runs with fewer k-points, on the structure relaxed from parallel spins. With the two compared states relaxed and with the full k-points, the best other state lies 2.8 meV per magnetic atom higher. The atoms that count as magnetic here are half of the Bi and all of the O.", "It isn't a half-metal: the majority spin has a gap of 2.70 eV, but the Fermi level lies 0.19 eV below it.", "By the formula's charges, its Bi has a partly filled s shell, so in the real crystal those ions may split into two valences, and have no moments. In our tests the lowest forms of BaBiO₃, SrBiO₃ and BiO₂ had two Bi sites and no moments."]}}